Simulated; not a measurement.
{"formula": "ZnIn2Te3Se", "space_group": "P1", "property": "point defect", "of": {"defect": "Zn vacancy"}, "method": {"name": "DD-RSH-CAM supercell at one k-point, with the atoms held where r²SCAN+rVV10 left them after a search in PBEsol, and corrected for its size", "program": "VASP 6.6.1, with our DFT code for the band gap and the permittivities, and pydefect 0.10.1 for the correction"}, "notes": ["Charges from +4 to −2 were calculated, in a supercell of 49 atoms whose images lie 11.3 Å apart. There, at one mean-value k-point, away from Γ, VASP relaxed 51 defect structures with PBEsol, and then, with r²SCAN+rVV10, the best at each charge that the defect held. A relaxation stops, often at its first step in the second functional, once it is predicted to gain under 4 meV more in the first or 8 meV in the second, and that gain is counted. One that runs out of steps may have up to 50 meV left. The size correction (after Kumagai and Oba) uses a static permittivity of 11.1 to 11.8 by axis.", "VASP then ran DD-RSH-CAM on six of the defect's structures and on the perfect cell, with the atoms held. Those are the states that were stable in r²SCAN or might become so, and the hybrid hasn't tested any other charge. The valence-band top is the perfect cell's highest level, moved by r²SCAN's step from its k-point to the true top, and the gap of 1.9 eV is DD-RSH-CAM's by our DFT code. These values leave out spin–orbit coupling, which narrows the ground state's gap by 0.21 eV. DD-RSH-CAM's share of exact exchange falls from 100% at short range to 12% at long range, which is the inverse of the crystal's electronic permittivity, and is half way between at 0.4 Å.", "Each charge's spin was chosen at a k-point that splits degenerate levels, and in PBEsol unless another came close there, so a higher one may be the true one. Only the nearest neighbours are listed, so longer bonds may be left out.", "The remaining notes are on the crystal's structure and ground state.", "The gap in r²SCAN+rVV10 is typically 20 to 30% too narrow, by our tests.", "With spin–orbit coupling a gap in r²SCAN+rVV10 is usually too narrow, so it needn't be nearer the real one than the gap without."], "caution": "Some of these results are doubtful; see the notes after them.", "structure": {"cell": {"a": 6.047, "b": 6.06, "c": 7.409, "alpha": 65.96, "beta": 65.98, "gamma": 89.43}, "sites": [["Zn", "1a", 0, 0, 0], ["In", "1a", 0.2355, 0.7572, 0.4841], ["In", "1a", 0.4818, 0.5195, 0.9975], ["Te", "1a", 0.393, 0.3567, 0.7263], ["Te", "1a", 0.6425, 0.1416, 0.2621], ["Te", "1a", 0.8585, 0.9348, 0.7283], ["Se", "1a", 0.0877, 0.6283, 0.247]], "relaxed_in": "r²SCAN+rVV10", "starting_structure": "a calculated one from the Open Quantum Materials Database"}, "values": {"host_band_gap_eV": 1.89, "stable_charges": [0, -1, -2], "further_charges_may_be_stable": true, "transition_levels": [{"charges": "0/-1", "above_valence_band_eV": null, "below_conduction_band_eV": null}, {"charges": "-1/-2", "above_valence_band_eV": 0.95, "below_conduction_band_eV": 0.95}]}, "ground_state": {"method": "r²SCAN+rVV10", "program": "our DFT code", "energy_above_hull_meV_per_atom": 9, "magnetic_order": "none"}, "notes_on_the_results": {"notes": ["A carrier is widely spread in the hybrid. In so small a cell its exchange with itself and the size correction then make its level too deep, so that isn't settled. In our tests such acceptors came out 0.15 to 0.35 eV deeper than measured.", "A charge of +2 isn't counted, since its last carriers may belong to the host, and stay near the defect only in so small a cell. But it may be a real state of the defect.", "As the Fermi level rises through the gap, the defect's charge seems to go from +2 to 0, then −1, then −2. (+2/0) isn't settled, and came out 0.21 eV above the valence-band top and 1.69 eV below the conduction-band bottom. It takes more than one electron at once, and there the charge +1 lies at most 0.21 eV higher (which is what a free hole adds to the charge of 0), so the size of any negative U isn't known. (0/−1) isn't settled, and came out 0.42 eV above the valence-band top and 1.47 eV below the conduction-band bottom. (−1/−2) lies 0.95 eV above the valence-band top and 0.95 eV below the conduction-band bottom.", "Counting from the valence-band top, the study from r²SCAN+rVV10's energies, in HSE06's gap of 1.6 eV, has (+2/0) at 0.05 eV; (0/−1) unsettled at 0.07 eV; (−1/−2) at 0.85 eV. That puts (+2/0) 1.60 eV and (−1/−2) 0.80 eV below HSE06's conduction-band bottom. That study's energy at a charge of −1 isn't plain r²SCAN's, whose self-interaction tends to spread a carrier. The trapped hole's energy is taken from its orbital, as calculated in the same structure without that carrier. Not all of that study's levels are settled.", "At a charge of −2, its nearest Se (at first 2.47 Å away) moves about 0.05 Å inwards, and its 3 nearest Te (at first 2.65 Å away) move about 0.2 Å inwards. At a charge of −1, with one unpaired electron and 79% of the atoms' spin on two Te, its nearest Se (at first 2.47 Å away) moves about 0.05 Å inwards, and its 3 nearest Te (at first 2.65 Å away) move by up to 0.6 Å inwards. At a charge of 0, with two unpaired electrons and 70% of the atoms' spin on three Te, its nearest Se (at first 2.47 Å away) moves about 0.05 Å outwards, and its 3 nearest Te (at first 2.65 Å away) move by up to 0.7 Å inwards. At a charge of +2, one Te atom nearby moves 1.9 Å towards the site, and then has 2 Te at 2.83 to 2.95 Å and 1 In at 3.06 Å, and 4 atoms have between them formed 3 Te–Te bonds of 2.83 to 3.30 Å.", "At a charge of 0 a carrier has a wide orbital, which in so small a cell gains up to 0.19 eV too much by exchange with itself, so it may be bound that much less. With self-interaction taken out, the study in r²SCAN traps a hole 0.85 eV from the valence-band top, at a charge of −1. Methods can differ by half an eV or more on such a carrier, even on one structure.", "At a charge of 0 or above, the vacancy's holes can bond the anions around it in many ways. So further starting structures brought those anions together, or moved one towards the empty site. The most promising new structures, if any, were also relaxed in r²SCAN+rVV10, and count where it finds them clearly lower. A still lower one isn't ruled out. That near the valence-band top, and at so high a charge, (+2/0) may not lie in the gap at all, given the error of the correction for the cell's size."], "on_the_method": {"known_error": "This sort of defect wasn't checked systematically, but donors' levels deeper than 0.1 eV were 0.4 eV from measured ones on average, and anion vacancies' 0.2 eV."}}, "run_times": {"this_property": ["Our DFT code, r²SCAN DFPT permittivity and Born charges with their ground state (7 atoms, 120 k-points, 448-point k-mesh for the density and further k-points of its own for the field's response): 2.9 min on 16 vCPUs (AMD EPYC).", "Our DFT code, RPA@r²SCAN dielectric matrix at one q-point with its ground state (7 atoms, 4 k-points, 928 empty bands, 150 eV screening cutoff): 23 s on 16 vCPUs (AMD EPYC).", "Our DFT code, DD-RSH-CAM single point (7 atoms, 100 k-points): 2.9 min on 32 vCPUs (Intel Xeon).", "Our DFT code, DD-RSH-CAM's screened stand-in single point with band energies (7 atoms, 100 k-points, bands at 3 k-points): 3.7 min on 32 vCPUs (Intel Xeon).", "Our DFT code, r²SCAN single point, 2 runs (7 atoms): 15 s (48 k-points) and 35 s (180 k-points) on 4 vCPUs (AMD EPYC).", "Our DFT code, r²SCAN single point with band energies (7 atoms, 48 k-points, bands at 196 k-points): 14 s on 16 vCPUs (AMD EPYC).", "Our DFT code, r²SCAN single point with band energies (7 atoms, 48 k-points, bands at 22 k-points): 16 s on 4 vCPUs (AMD EPYC).", "Our DFT code, HSE06 single point with band energies (7 atoms, 100 k-points, bands at 3 k-points): 2.4 min on 32 vCPUs (Intel Xeon).", "Our DFT code, r²SCAN single point with band energies (7 atoms, 100 k-points, bands at 4 k-points): 20 s on 4 vCPUs (Intel Xeon).", "Our DFT code, r²SCAN DFPT Γ-point phonons, permittivity and Born charges with their ground state (7 atoms, 120 k-points, 448-point k-mesh for the density and further k-points of its own for the field's response): 4.7 min on 16 vCPUs (Intel Xeon).", "pydefect, finite-size charge corrections, 57 runs: 2 to 3 s each on 4 vCPUs (Intel Xeon), summing to 1.9 min.", "Its runs, timed or not, include those on the perfect crystal, and the semilocal search for the defect's structures."]}}